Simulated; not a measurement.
{"formula": "BaMg2Ag", "space_group": "Cmcm", "property": "plasma frequency and Fermi velocity", "method": {"name": "r²SCAN", "program": "The DFT code and BoltzTraP2 26.3.1", "known_error": "In our tests on 28 metals, its plasma frequencies missed the measured ones by 13% in the median and were mostly too high, most of all in the magnets Fe and FeSn, at 1.7 and 2.6 times the measured."}, "notes": ["BoltzTraP2 interpolated the bands from 2739 irreducible k-points. The sums over the Fermi surface are at 300 K, without spin–orbit coupling. The plasma frequency is Drude's, unscreened. All electrons are taken to have one mean free path λ, which isn't calculated. Correlations that make electrons heavier are left out."], "structure": {"cell": {"a": 4.65, "b": 11.877, "c": 8.538}, "sites": [["Ba", "4c", 0, 0.0494, 0.25], ["Mg", "8f", 0, 0.3305, 0.0604], ["Ag", "4c", 0, 0.7723, 0.25]], "relaxed_in": "r²SCAN", "starting_structure": "a calculated one from the Alexandria database"}, "values": {"plasma_frequency_eV": 3.56, "rms_fermi_velocity_1e5_m_per_s": 4.85, "resistivity_times_mean_free_path_1e-16_ohm_m2": 21.1, "lowest_plasma_frequency_eV": 2.34, "highest_plasma_frequency_eV": 4.26, "resistivity_times_mean_free_path_along_best_axis_1e-16_ohm_m2": 14.7, "resistivity_times_mean_free_path_along_worst_axis_1e-16_ohm_m2": 41.3}, "ground_state": {"method": "r²SCAN", "program": "dft", "energy_above_hull_meV_per_atom": 0, "magnetic_order": "none"}, "notes_on_the_results": {"notes": ["The plasma frequency is 4.26 eV along a, 3.80 along c and 2.34 along b, with a root mean square of 3.56. On their own k-mesh, these sums have 0.61 states per eV and atom at the Fermi level.", "The resistivity times λ is 14.7 × 10⁻¹⁶ Ω m² along a, 20.0 along c and 41.3 along b, with a harmonic mean of 21.1."]}, "run_times": {"this_property": ["r²SCAN single point with band energies (8 atoms, 240 k-points, bands at 70 k-points): 27 s on 4 vCPUs (AMD EPYC).", "r²SCAN single point with band energies, 9 runs (8 atoms, 240 k-points): from 9 s (bands at 168 k-points) to 33 s (bands at 1,370 k-points) on 16 vCPUs, summing to 2.9 min.", "BoltzTraP2, band interpolation and Boltzmann transport, 5 runs (8 atoms, 6 bands): from 6 s (70 irreducible k-points) to 47 s (2,739 irreducible k-points) on 4 vCPUs (AMD EPYC), summing to 79 s.", "Together these used 53 vCPU-minutes."]}}